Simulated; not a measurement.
{"formula": "Rb3AlO3", "space_group": "C2/m", "property": "electric field gradients and quadrupole couplings", "method": {"name": "r²SCAN", "program": "dft", "known_error": "In our tests on 74 crystals, 83 quadrupole couplings of various elements lay typically 10% from the measured ones, and within 25% four times in five, though small ones can be far off."}, "notes": ["The gradients are for atoms at rest. Vzz is the tensor's principal value of largest size. A coupling is the size of eQVzz/h, for the isotope's tabulated quadrupole moment Q (Stone, IAEA, INDC(NDS)-0833, 2021). A site's number counts its element's sites in the structure's order.", "The remaining notes are on the crystal's structure and ground state.", "The gap in r²SCAN is typically 20 to 30% too narrow, by our tests."], "caution": "Some of these results are doubtful; see the notes after them.", "structure": {"cell": {"a": 7.27, "b": 11.414, "c": 6.773, "beta": 104.38}, "sites": [["Rb", "4g", 0, 0.1974, 0], ["Rb", "4h", 0, 0.268, 0.5], ["Rb", "4i", 0.3701, 0, 0.1528], ["Al", "4i", 0.1566, 0, 0.6457], ["O", "4i", 0.0979, 0, 0.3662], ["O", "8j", 0.226, 0.3735, 0.2387]], "relaxed_in": "r²SCAN", "starting_structure": "a calculated one from the Materials Project"}, "values": {"sites": {"Rb1": {"Vzz_1e21_V_per_m2": -1.84, "asymmetry": 0.93, "isotope": "87Rb", "quadrupole_coupling_size_MHz": 5.95, "highest_NQR_line_MHz": 3.38}, "Rb2": {"Vzz_1e21_V_per_m2": -3.61, "asymmetry": 0.01, "isotope": "87Rb", "quadrupole_coupling_size_MHz": 11.6, "highest_NQR_line_MHz": 5.82}, "Rb3": {"Vzz_1e21_V_per_m2": -8.01, "asymmetry": 0.86, "isotope": "87Rb", "quadrupole_coupling_size_MHz": 25.8, "highest_NQR_line_MHz": 14.4}, "Al": {"Vzz_1e21_V_per_m2": 2.97, "asymmetry": 0.15, "Vzz_axis": "at 90° to its shortest bond (to O)", "isotope": "27Al", "quadrupole_coupling_size_MHz": 10.5, "highest_NQR_line_MHz": 3.14}, "O1": {"Vzz_1e21_V_per_m2": 2.58, "asymmetry": 0.25, "isotope": "17O", "quadrupole_coupling_size_MHz": 1.6, "highest_NQR_line_MHz": 0.473}, "O2": {"Vzz_1e21_V_per_m2": -1.86, "asymmetry": 0.79, "isotope": "17O", "quadrupole_coupling_size_MHz": 1.15, "highest_NQR_line_MHz": 0.316}}}, "ground_state": {"method": "r²SCAN", "program": "dft", "energy_above_hull_meV_per_atom": 0, "magnetic_order": "none"}, "notes_on_the_results": {"notes": ["By Löwdin's projections, Al's p orbital along the axis of Vzz holds 0.48 electrons, and the two across it 0.47 each on average. These counts move charge from anions to cations, so they compare only between sites with like neighbours, and to about 0.03 electron. In our tests an imbalance of under 0.2 electron followed the gradient poorly.", "Where the asymmetry is near 1, Vzz's sign and axis say little.", "The remaining notes are on the crystal's structure and ground state.", "Learned potentials relaxed some other structures of this formula and put them higher, and DFT didn't calculate them, so one may still be lower."]}, "run_times": {"this_property": ["r²SCAN single point with electric field gradients (14 atoms, 150 k-points): 13 s on 4 vCPUs (AMD EPYC).", "r²SCAN single point (14 atoms, 150 k-points): 22 s on 4 vCPUs (AMD EPYC).", "Together these used 2.3 vCPU-minutes."]}}